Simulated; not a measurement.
{"formula": "RbAgRuF6", "space_group": "P312", "property": "refractive index and optical absorption", "method": {"name": "r²SCAN by independent particles, moved to HSE06's gap, without excitons, local fields, phonons or spin–orbit coupling", "program": "dft", "known_error": "We have no test on magnets, and in our tests on 54 other crystals with direct gaps over 1.2 eV, it missed the refractive index measured below the gap by 3% on average."}, "notes": ["The onsets share the error of HSE06's gap. In our one test on a magnet of a 4d or 5d metal HSE06's gap was about 2 eV wider than the measured one, and in 44 magnetic insulators of 3d metals it missed by 0.7 eV on average.", "Coordinates of k are in the reciprocal axes of the conventional cell.", "The remaining notes are on the crystal's structure and ground state.", "r²SCAN can choose the wrong magnetic order, or give one to a crystal that really has none."], "caution": "Some of these results are doubtful; see the notes after them.", "structure": {"cell": {"a": 6.038, "c": 5.45}, "sites": [["Rb", "1a", 0, 0, 0], ["Ag", "1d", "1/3", "2/3", 0.5], ["Ru", "1f", "2/3", "1/3", 0.5], ["F", "6l", 0.4031, 0.0615, 0.6933]], "relaxed_in": "r²SCAN", "starting_structure": "a calculated one from the Alexandria database"}, "values": {"refractive_index_at_long_wavelengths": 1.55, "electronic_permittivity": 2.4, "refractive_index_at_589_nm": 1.6, "refractive_index_at_589_nm_by_polarisation": {"across c": 1.64, "along c": 1.52}, "birefringence_at_long_wavelengths": 0.072, "birefringence_at_589_nm": 0.122, "abbe_number": null, "onset_of_direct_absorption_at_1_per_μm_eV": 2.4, "onset_above_band_gap_eV": 0.0, "onset_of_direct_absorption_at_10_per_μm_eV": 3.59, "direct_absorption_at_589_nm_per_μm": 0, "efficiency_of_an_ideal_solar_cell_0.5_μm_thick_by_direct_absorption_percent": 6.4}, "ground_state": {"method": "r²SCAN", "program": "dft", "energy_above_hull_meV_per_atom": 33, "magnetic_order": "ferromagnetic", "kind_of_order_is_decided_in_this_method": false}, "notes_on_the_results": {"notes": ["Every transition is moved up by 1.81 eV, which makes the least direct gap 2.40 eV, as in HSE06. That is also its band gap, to within 0.02 eV.", "The transition across r²SCAN's least direct gap, at a point near k = (0.33, 0.33, 0.42), is forbidden or nearly so: its Kane energy 2|p|²/m is under 0.01 eV. No transition at that point up to 3.0 eV higher has a mean Kane energy of 1 eV.", "Some polarisation reaches 1 per μm at 2.40 eV, but from 2.68 to 3.56 eV none does, and only at 3.61 eV do they all. By axis, it is first reached at 2.40 eV across c and 3.61 eV along c. In between, the strongest absorption falls back to 0.00 per μm, at 2.83 eV.", "Up to 9 eV, the mean ε₂, smoothed by 0.1 eV, has 7 peaks, of which the lowest in energy and the most prominent are 0.38 at 2.5 eV, 1.1 at 3.6 eV, 2.0 at 6.9 eV and 0.58 at 7.8 eV.", "The mean index doesn't rise from 656 nm to 486, where it is 1.58 and 1.51, so it has no Abbe number.", "Sunlight (AM1.5G) offers 7.6 mA/cm² above the band gap of 2.39 eV, of which a film 500 nm thick on a mirror, with no reflection at its front, absorbs 3.3. With only the radiative loss of a perfect absorber with that gap, a film's efficiency would be 6.4%. That is as uncertain as the absorption near the edge.", "The shift exceeds the gap that it corrects, so the strength of the absorption near the edge is uncertain. Where that absorption is strong, the index is uncertain too, even at long wavelengths. In a magnet one shift for all transitions is crude, and those within an ion's own shell, which colour many such crystals, are missing.", "A weaker band lies below the main absorption, and the onset at 1 per μm may be either's.", "The remaining notes are on the crystal's structure and ground state.", "The magnetic order is undecided, since the lowest states are too close to rank with confidence.", "Without a U, the gap in r²SCAN of a compound with moments on an open d shell can be several times too narrow.", "The ground state leaves out spin–orbit coupling, which is strong on Ru, and can change or remove the moments, and with them the order and any gap."]}, "run_times": {"this_property": ["HSE06 single point with band energies (9 atoms, 4×4×4 k-mesh, bands at 3 k-points, spin-polarised): 77 s on 16 vCPUs (Intel Xeon).", "r²SCAN single point with independent-particle optics (9 atoms, 288 k-points, 84 bands, k·p interpolation between the k-points, spin-polarised): 3.0 min on 4 vCPUs (Intel Xeon).", "r²SCAN single point with independent-particle optics (9 atoms, 288 k-points, 1 k-point for the optics, 19 empty bands, spin-polarised): 1.7 min on 4 vCPUs (Intel Xeon).", "Together these used 39 vCPU-minutes."]}}